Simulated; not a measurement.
{"title": "Co-reactant's ligand exchange, on α-cristobalite SiO₂(101) with 4.9 single silanols per nm²: first GaEt₃ binds at O–H and loses Et as C₂H₆; and in this step H₂O replaces the grafted group's Et with OH, releasing C₂H₆, helped by one H₂O from the gas, which passes the proton on", "sort": "co-reactant's ligand exchange", "process": "Steps of this sort occur in a co-reactant's half-cycle of atomic layer deposition. These molecules and this surface are one of many combinations that were calculated for comparison, and need not be a working process.", "equation": "O–GaEt₂* + H₂O + H₂O → O–GaEt(OH)* + C₂H₆ + H₂O", "notation": "A star marks what is bound to the surface. The atoms before a grafted atom count the surface's hydrogens that its ligands have taken, and it may be bonded to more. Et is ethyl. Energies from the gas include the helping molecule's own adsorption.", "surface": "α-cristobalite SiO₂(101) with 4.9 single silanols per nm², carrying the product of O–H* + GaEt₃ → O–GaEt₂* + C₂H₆. Its Ga atom is bonded to one O and one OH of the face's own", "molecules": ["GaEt₃, triethylgallium (TEGa)", "H₂O, water", "C₂H₆, ethane"], "series": [{"series": "on α-cristobalite SiO₂(101) with 4.9 single silanols per nm²: first MEt₃ binds at O–H and loses Et as C₂H₆; and in this step H₂O replaces the grafted group's Et with OH, releasing C₂H₆, helped by one H₂O from the gas, which passes the proton on", "what_changes": "the central atom M", "here": "Ga"}, {"series": "on α-cristobalite SiO₂(101) with 4.9 single silanols per nm²: first GaL₃ binds at O–H and loses L as HL; and in this step H₂O replaces the grafted group's L with OH, releasing HL, helped by one H₂O from the gas, which passes the proton on", "what_changes": "the ligand L", "here": "Et"}, {"series": "on α-cristobalite SiO₂(101) with 4.9 single silanols per nm²: first GaEt₃ binds at O–H and loses Et as C₂H₆; and in this step H₂O replaces the grafted group's Et with OH, releasing C₂H₆, with or without a helper, whose own adsorption counts in energies from the gas", "what_changes": "the helping molecule", "here": "one H₂O from the gas, which passes the proton on"}], "method": {"slab": "The slab was cut from the bulk crystal, with two sheets of tetrahedra. Its lowest layers are held at the bulk's places, and their cut bonds are capped with H. Its top was annealed with the learned potential PET-MAD-S 1.6, and r²SCAN+rVV10 then chose among several forms. The cell has r²SCAN+rVV10's own lattice constants. For this record DFT relaxed all but the 40 held atoms of the slab's 126 (GaSi₃₂C₄H₂₅O₆₄), in a periodic cell of 12.86 by 12.86 Å at 99° (1.63 nm²) that is 25 Å high.", "dft": "Plane-wave PAW DFT in our DFT code, with a cutoff of 540 eV (around which the plane waves fade out), the Γ point alone, Gaussian smearing of 0.01 eV and a dipole correction. Each gas is one molecule in a box, at the same cutoff. Structures were converged on r²SCAN+rVV10's own forces, to 0.03 eV/Å unless a doubt says otherwise, by our optimiser, in which a learned potential only chooses the next point. Each energy is then a single point with a search for lower electronic states, magnetic ones included. The values in HSE06-D3(BJ), rev-vdW-DF2, RPBE and ωB97M-V are such single points on r²SCAN+rVV10's structures, and not those methods' own minima or saddles. RPBE has no dispersion term, so can put a state that dispersion binds, as it does a large adsorbed molecule, far too high.", "search": "Paths were searched with the potential PET-MAD (PET-MAD-S 1.6, learned from r²SCAN without spin), with D3(BJ) added. From 2 choices of reacting atoms it relaxed 224 poses with the bonds half made, tried to climb from 32 of them to saddles, and drove the bonds from 20 other starts, and found 36 paths, repeats included. A second learned potential made 192 further searches for saddles and relaxed 200 poses of the adsorbed gas. The path that is given began as the second potential's proposal. 10 of the lowest paths were then tried in DFT. The record gives one that runs downhill from the gas if there is one, and otherwise the lowest, preferring those without side reactions. Each saddle has a negative curvature in DFT, and was followed down on both sides. A lower path, or another reaction altogether, may exist. Any barrier between the gas and the path's start wasn't searched for in DFT.", "clusters": "A value “on a cluster” is the slab's in ωB97M-V, plus the named method's less ωB97M-V's on C3H17GaO4Si, which is cut from each structure around the reacting atoms, with H on its 5 cut bonds. A gas is its own cluster. Those runs are our DFT code's, all-electron and scalar-relativistic, with the functionals in x2c-TZVPPall with added diffuse functions, and with no counterpoise correction. CCSD(T) is on restricted Hartree–Fock orbitals, with a frozen core and frozen natural orbitals, in x2c-TZVPPall, and MP2 adds the step to x2c-QZVPPall with diffuse functions, without extrapolating. Whatever the cluster leaves out, such as most of a molecule's binding by dispersion, stays the hybrid's. As a test of the cut, the change from r²SCAN+rVV10 to ωB97M-V in the barrier differs by 0.01 eV between cluster and slab, or 0% of that value.", "zero_point_terms": "They are harmonic, from the vibrations of 20 atoms at and around the reacting bonds, with all the others held. Each is for r²SCAN+rVV10's own states, and needn't suit a method whose value is between others.", "warnings": "The optimiser's points go through the program's interface for dynamics, which can warn of a trajectory's energy whenever the search jumps to an unrelated structure. A real change of electronic state at a given structure shows against its single point, and is then listed as a doubt."}, "known_errors": ["This sort of step missed our check against measurements. Against 4 measured apparent activation energies, of silanes with silica's OH and of water with Al–CH₃, with zero-point terms added, r²SCAN+rVV10 was off by 0.27 eV on average (31% of their mean size), and too low in 2. On the same structures the error was 0.26 eV (30%) in HSE06-D3(BJ), 0.28 eV (33%) in rev-vdW-DF2, 0.48 eV (56%) in RPBE. Of 5 differences over 0.3 eV between those cases, r²SCAN+rVV10 had the right sign in 3, and was off by 0.45 eV (55%) on average. One reference was measured in supercritical CO₂, and one is our slope through two measured rates. No barrier of a metal precursor, or on a nitride, was checked. As a rough test of energies, one molecule's ligand exchanges in r²SCAN+rVV10 released this share of a whole cycle's measured heat, which includes the film's condensation: 72% for Al₂O₃.", "In 97 random steps of this kind, searched with one potential, a second search with twice the tries found a path more than 0.1 eV lower, or one with no barrier, in 16, where barriers averaged 0.9 eV. Three slower ones hadn't ended, and neither search can find a mechanism that wasn't among its routes.", "On our structures, mostly of non-metals, VASP's single points repeated 133 of r²SCAN+rVV10's barriers to 0.008 eV on average (1% of their mean size), and 159 reaction energies to 0.012 eV (1%). A finer k-mesh moved such values by under 0.01 eV on average (under 1%), and by 0.17 eV at most.", "Energies are electronic ones, extrapolated to no smearing, with no zero-point, thermal or entropy terms and no spin–orbit coupling. They hold for this slab and coverage, and the slab's size wasn't varied for this case."], "reacting_bonds": {"site_and_mechanism": "at the grafted Ga, with H₂O passing the proton on", "bonds_to_form": ["H128–O130", "H131–C114", "Ga112–O127"], "bonds_to_break": ["O130–H131", "O127–H128", "Ga112–C114"]}, "outcome": "One saddle was found on the path.", "values": [{"quantity": "barrier", "definition": "The energy of the saddle less that of the adsorbed complex. The path itself starts 0.19 eV above the latter, and no barrier between those two was calculated.", "eV": {"r²SCAN+rVV10": 1.05, "CCSD(T) on a cluster": 1.32, "HSE06-D3(BJ)": 1.17, "rev-vdW-DF2": 1.01, "RPBE": 1.07, "ωB97M-V": 1.27}, "agreement": "The slab's 4 methods with dispersion span 0.26 eV, or 25% of r²SCAN+rVV10's value.", "zero_point_term_to_add_eV": {"r²SCAN+rVV10": -0.14}}, {"quantity": "saddle's energy from the gas", "definition": "The energy of the saddle less that of the reactants apart. It's negative where the saddle lies below the gas's level.", "eV": {"r²SCAN+rVV10": -0.47, "CCSD(T) on a cluster": -0.08, "HSE06-D3(BJ)": -0.34, "rev-vdW-DF2": -0.35, "RPBE": 0.2, "ωB97M-V": -0.13}, "agreement": "The slab's 4 methods with dispersion agree on the sign, and span 0.34 eV, or 72% of r²SCAN+rVV10's value. RPBE, without dispersion, has the opposite sign to r²SCAN+rVV10.", "zero_point_term_to_add_eV": {"r²SCAN+rVV10": 0.09}}, {"quantity": "reverse barrier", "definition": "The energy of the saddle less that of the path's end.", "eV": {"r²SCAN+rVV10": 0.69, "CCSD(T) on a cluster": 0.94, "HSE06-D3(BJ)": 0.76, "rev-vdW-DF2": 0.69, "RPBE": 0.92, "ωB97M-V": 0.89}, "agreement": "The slab's 4 methods with dispersion span 0.20 eV, or 29% of r²SCAN+rVV10's value.", "zero_point_term_to_add_eV": {"r²SCAN+rVV10": -0.09}}, {"quantity": "adsorption energy", "definition": "The energy of the adsorbed complex less that of the reactants apart. It's negative where the gas binds. The value includes a change of the surface's own, in which O104–Ga112 parted. Only places near the reacting sites were searched.", "eV": {"r²SCAN+rVV10": -1.53, "CCSD(T) on a cluster": -1.4, "HSE06-D3(BJ)": -1.5, "rev-vdW-DF2": -1.36, "RPBE": -0.87, "ωB97M-V": -1.4}, "agreement": "The slab's 4 methods with dispersion agree on the sign, and span 0.17 eV, or 11% of r²SCAN+rVV10's value. RPBE, without dispersion, has the same sign as r²SCAN+rVV10.", "zero_point_term_to_add_eV": {"r²SCAN+rVV10": 0.23}}, {"quantity": "reaction energy", "definition": "The energy of the products apart less that of the reactants apart. It's negative where the step releases energy. The surface after was relaxed from this path's end, and may not be in its lowest form.", "eV": {"r²SCAN+rVV10": -0.69, "CCSD(T) on a cluster": -0.61, "HSE06-D3(BJ)": -0.67, "rev-vdW-DF2": -0.66, "RPBE": -0.86, "ωB97M-V": -0.57}, "agreement": "The slab's 4 methods with dispersion agree on the sign, and span 0.12 eV, or 17% of r²SCAN+rVV10's value. RPBE, without dispersion, has the same sign as r²SCAN+rVV10.", "zero_point_term_to_add_eV": {"r²SCAN+rVV10": 0.06}}, {"quantity": "reaction energy to the lowest product found", "definition": "The same equation's energy, to the lowest product of a separate search over sites and conformers, which a learned potential proposed and DFT relaxed. No path to that product was calculated. This case's series take this value. Its route or site, before it relaxed: at the grafted Ga, with H₂O passing the proton on. In it Ga112 is bonded to O98, O127, C114 and O104; O127 is bonded to H129 and Ga112.", "eV": {"r²SCAN+rVV10": -1.19, "HSE06-D3(BJ)": -1.11, "rev-vdW-DF2": -1.1, "RPBE": -1.32, "ωB97M-V": -1.09}, "agreement": "The slab's 4 methods with dispersion agree on the sign, and span 0.10 eV, or 8% of r²SCAN+rVV10's value. RPBE, without dispersion, has the same sign as r²SCAN+rVV10."}, {"quantity": "reaction energy before anything leaves", "definition": "The energy of the path's end less that of the reactants apart.", "eV": {"r²SCAN+rVV10": -1.17, "CCSD(T) on a cluster": -1.02, "HSE06-D3(BJ)": -1.1, "rev-vdW-DF2": -1.04, "RPBE": -0.72, "ωB97M-V": -1.02}, "agreement": "The slab's 4 methods with dispersion agree on the sign, and span 0.15 eV, or 13% of r²SCAN+rVV10's value. RPBE, without dispersion, has the same sign as r²SCAN+rVV10.", "zero_point_term_to_add_eV": {"r²SCAN+rVV10": 0.18}}, {"quantity": "desorption energy of what leaves", "definition": "The energy of the products apart less that of the path's end. It includes the surface's relaxation afterwards, and no barrier to it was searched for.", "eV": {"r²SCAN+rVV10": 0.48, "CCSD(T) on a cluster": 0.41, "HSE06-D3(BJ)": 0.43, "rev-vdW-DF2": 0.37, "RPBE": -0.13, "ωB97M-V": 0.45}, "agreement": "The slab's 4 methods with dispersion agree on the sign, and span 0.11 eV, or 23% of r²SCAN+rVV10's value. RPBE, without dispersion, has the opposite sign to r²SCAN+rVV10.", "zero_point_term_to_add_eV": {"r²SCAN+rVV10": -0.12}}], "rate_constants": {"about": "log₁₀ of rates in s⁻¹ over one saddle at one site, by harmonic transition-state theory. Each takes its method's energies, and r²SCAN+rVV10's quantum vibrations of the atoms that the zero-point terms cover, with those under 50 cm⁻¹ raised to that. The spread is that of the methods with dispersion. It isn't the whole error, since tunnelling, other paths, anharmonic motion and the other atoms' entropy are left out. None is given where a barrier is too low for the theory, or from a molecule that the method binds by under 3kT. They haven't been checked against measurements, and aren't rates of growth or etching.", "tables": [{"of": "From the adsorbed complex over the saddle. The molecule can desorb instead, so this doesn't rank gases by how readily they react.", "rates": [{"celsius": 100, "log10_per_second": {"r²SCAN+rVV10": -0.1, "CCSD(T) on a cluster": -3.6, "HSE06-D3(BJ)": -1.6, "rev-vdW-DF2": 0.5, "RPBE": -0.3, "ωB97M-V": -3.0}, "spread_in_decades": 4.1}, {"celsius": 200, "log10_per_second": {"r²SCAN+rVV10": 2.5, "CCSD(T) on a cluster": -0.3, "HSE06-D3(BJ)": 1.3, "rev-vdW-DF2": 3.0, "RPBE": 2.4, "ωB97M-V": 0.2}, "spread_in_decades": 3.3}, {"celsius": 300, "log10_per_second": {"r²SCAN+rVV10": 4.2, "CCSD(T) on a cluster": 1.9, "HSE06-D3(BJ)": 3.2, "rev-vdW-DF2": 4.6, "RPBE": 4.1, "ωB97M-V": 2.3}, "spread_in_decades": 2.7}, {"celsius": 400, "log10_per_second": {"r²SCAN+rVV10": 5.4, "CCSD(T) on a cluster": 3.4, "HSE06-D3(BJ)": 4.6, "rev-vdW-DF2": 5.7, "RPBE": 5.3, "ωB97M-V": 3.8}, "spread_in_decades": 2.3}]}, {"of": "Backwards from the path's end over the saddle. The molecule can desorb instead, so this doesn't rank gases by how readily they react.", "rates": [{"celsius": 100, "log10_per_second": {"r²SCAN+rVV10": 2.9, "CCSD(T) on a cluster": -0.4, "HSE06-D3(BJ)": 2.0, "rev-vdW-DF2": 2.9, "RPBE": null, "ωB97M-V": 0.2}, "spread_in_decades": 3.3}, {"celsius": 200, "log10_per_second": {"r²SCAN+rVV10": 4.5, "CCSD(T) on a cluster": 1.9, "HSE06-D3(BJ)": 3.8, "rev-vdW-DF2": 4.5, "RPBE": null, "ωB97M-V": 2.3}, "spread_in_decades": 2.6}, {"celsius": 300, "log10_per_second": {"r²SCAN+rVV10": 5.5, "CCSD(T) on a cluster": 3.3, "HSE06-D3(BJ)": 4.9, "rev-vdW-DF2": 5.5, "RPBE": null, "ωB97M-V": 3.7}, "spread_in_decades": 2.2}, {"celsius": 400, "log10_per_second": {"r²SCAN+rVV10": 6.2, "CCSD(T) on a cluster": 4.4, "HSE06-D3(BJ)": 5.7, "rev-vdW-DF2": 6.2, "RPBE": null, "ωB97M-V": 4.7}, "spread_in_decades": 1.8}]}]}, "states": {"about": "All of these are r²SCAN+rVV10's, unless a key names another method. An atom's number is its place in the cell, and a bonded neighbour is any atom within about 1.3 times the sum of the covalent radii, which at a saddle can be a mere contact. Energies count from the surface before the step, with any arriving gas far away. An imaginary wavenumber is from DFT's curvature along a direction that the optimiser's model gave, so its size is a lower limit. Stiff vibrations are the harmonic ones above 1300 cm⁻¹, of the atoms around the reacting bonds alone. A slab's gap and edges are those of the whole thin slab at its k-points, surface states and underside included, so they aren't the material's own. Where a molecule has no bound empty level, its LUMO is a state of its box. The dipole is the whole cell's, and is positive where its positive end is on top.", "in_order": [{"state": "the surface before the step", "is": "a minimum", "lengths_Å": {"Ga112–C114": 1.96}, "bonded_neighbours_Å": {"Ga112": "O98 1.89, O104 2.25, C114 1.96, C121 1.96", "C114": "H119 1.09, H118 1.09, C113 1.53, Ga112 1.96"}, "bader_charges_e": {"Ga112": 1.49, "C114": -0.36}, "gap_eV": {"r²SCAN+rVV10": 4.68, "HSE06-D3(BJ)": 5.46}, "band_edges_from_the_vacuum_eV": {"r²SCAN+rVV10": {"highest_filled": -6.14, "lowest_empty": -1.46}, "HSE06-D3(BJ)": {"highest_filled": -6.71, "lowest_empty": -1.25}}, "dipole_e_Å": 0.04}, {"state": "the first arriving gas", "is": "a molecule of H₂O", "lengths_Å": {"O127–H128": 0.96}, "stiff_vibrations_per_cm": [1642, 3811, 3913], "bonded_neighbours_Å": {"O127": "H128 0.96, H129 0.96", "H128": "O127 0.96"}, "bader_charges_e": {"O127": -1.13, "H128": 0.57}, "homo_lumo_gap_eV": {"r²SCAN+rVV10": 7.22, "HSE06-D3(BJ)": 7.97}}, {"state": "the second arriving gas", "is": "a molecule of H₂O", "lengths_Å": {"O130–H131": 0.96}, "stiff_vibrations_per_cm": [1642, 3811, 3913], "bonded_neighbours_Å": {"O130": "H131 0.96, H132 0.96", "H131": "O130 0.96"}, "bader_charges_e": {"O130": -1.13, "H131": 0.57}, "homo_lumo_gap_eV": {"r²SCAN+rVV10": 7.22, "HSE06-D3(BJ)": 7.97}}, {"state": "the adsorbed complex", "is": "a minimum off the path, the lowest that was found with the gas whole, which may lie at another site", "energy_eV": -1.53, "lengths_Å": {"H128–O130": 3.6, "O130–H131": 0.97, "O127–H128": 0.99, "O127–Ga112": 2.03, "H128–O104": 1.62}, "bonded_neighbours_Å": {"O104": "H108 0.99, Si81 1.63", "Ga112": "O98 1.90, O127 2.03, C121 1.96, C114 1.97", "O127": "H129 0.97, H128 0.99, Ga112 2.03", "H128": "O127 0.99", "O130": "H132 0.96, H131 0.97", "H131": "O130 0.97"}, "bader_charges_e": {"O104": -1.48, "Ga112": 1.54, "O127": -1.26, "H128": 0.66, "O130": -1.19, "H131": 0.62, "sum over the atoms from the gas": 0.05}, "gap_eV": {"r²SCAN+rVV10": 4.41, "HSE06-D3(BJ)": 5.15}, "dipole_e_Å": 0.03, "other_bonds_since_the_reactants": "O104–Ga112 parted"}, {"state": "the path's start", "is": "a minimum", "energy_eV": -1.33, "lengths_Å": {"H128–O130": 1.54, "H131–C114": 3.22, "Ga112–O127": 2.09, "O130–H131": 0.97, "O127–H128": 1.02, "Ga112–C114": 1.97}, "other_bonds_since_the_reactants": "O104–Ga112 parted"}, {"state": "the saddle", "is": "a saddle", "energy_eV": -0.47, "lengths_Å": {"H128–O130": 1.0, "H131–C114": 1.44, "Ga112–O127": 1.9, "O130–H131": 1.22, "O127–H128": 1.64, "Ga112–C114": 2.13}, "angles_deg": {"H131–O130–H128": 97, "O127–H128–O130": 145, "O130–H131–C114": 163, "Ga112–C114–H131": 73, "H128–O127–Ga112": 99, "C114–Ga112–O127": 112}, "imaginary_wavenumber_per_cm": 963, "bonded_neighbours_Å": {"Ga112": "O98 1.85, O127 1.90, C121 1.96, C114 2.13", "C114": "H118 1.10, H119 1.10, C113 1.53, Ga112 2.13", "O127": "H129 0.96, Ga112 1.90", "H128": "O130 1.00", "O130": "H132 0.99, H128 1.00, H131 1.22", "H131": "O130 1.22"}, "bader_charges_e": {"Ga112": 1.62, "C114": -0.48, "O127": -1.26, "H128": 0.65, "O130": -1.22, "H131": 0.49}, "gap_eV": {"r²SCAN+rVV10": 5.24, "HSE06-D3(BJ)": 6.0}, "dipole_e_Å": 0.37, "other_bonds_since_the_reactants": "O104–Ga112 parted"}, {"state": "the path's end", "is": "a minimum", "energy_eV": -1.17, "lengths_Å": {"H128–O130": 0.97, "H131–C114": 1.11, "Ga112–O127": 1.82, "O130–H131": 2.28, "O127–H128": 1.97, "Ga112–C114": 2.68}, "bonded_neighbours_Å": {"Ga112": "O98 1.80, O127 1.82, C121 1.94", "C114": "H118 1.09, H119 1.10, H131 1.11, C113 1.52", "O127": "H129 0.96, Ga112 1.82", "H128": "O130 0.97", "O130": "H128 0.97, H132 0.97", "H131": "C114 1.11"}, "bader_charges_e": {"Ga112": 1.65, "C114": -0.03, "O127": -1.23, "H128": 0.59, "O130": -1.22, "H131": -0.02}, "gap_eV": {"r²SCAN+rVV10": 5.28, "HSE06-D3(BJ)": 6.45}, "dipole_e_Å": 0.33, "other_bonds_since_the_reactants": "O104–Ga112 parted"}, {"state": "the surface after the step", "is": "a minimum", "lengths_Å": {"Ga112–O127": 1.79}, "stiff_vibrations_per_cm": [1443, 3025, 3071, 3139, 3639], "bonded_neighbours_Å": {"Ga112": "O127 1.79, O98 1.84, C121 1.94", "O127": "H129 0.97, Ga112 1.79"}, "bader_charges_e": {"Ga112": 1.64, "O127": -1.27}, "gap_eV": {"r²SCAN+rVV10": 5.72, "HSE06-D3(BJ)": 6.59}, "band_edges_from_the_vacuum_eV": {"r²SCAN+rVV10": {"highest_filled": -7.25, "lowest_empty": -1.53}, "HSE06-D3(BJ)": {"highest_filled": -7.92, "lowest_empty": -1.33}}, "dipole_e_Å": 0.04, "other_bonds_since_the_reactants": "O104–Ga112 parted"}, {"state": "the first leaving gas", "is": "a molecule of C₂H₆", "lengths_Å": {"H131–C114": 1.09}, "bonded_neighbours_Å": {"C114": "H118 1.09, H131 1.09, H119 1.09, C113 1.52", "H131": "C114 1.09"}, "bader_charges_e": {"C114": 0.06, "H131": -0.02}, "homo_lumo_gap_eV": {"r²SCAN+rVV10": 8.36, "HSE06-D3(BJ)": 8.75}}, {"state": "the second leaving gas", "is": "a molecule of H₂O", "lengths_Å": {"H128–O130": 0.96}, "stiff_vibrations_per_cm": [1642, 3811, 3912], "bonded_neighbours_Å": {"H128": "O130 0.96", "O130": "H132 0.96, H128 0.96"}, "bader_charges_e": {"H128": 0.57, "O130": -1.14}, "homo_lumo_gap_eV": {"r²SCAN+rVV10": 7.22, "HSE06-D3(BJ)": 7.97}}]}, "structures": {"about": "Positions in Å of the reacting groups and the atoms that hold them, with the vacuum along +z. The slab is periodic in its plane, so two bonded atoms may be printed a cell apart. The minima and saddles are r²SCAN+rVV10's.", "the path's start": "O98 1.26 11.48 13.76; Ga112 0.84 10.85 15.48; C113 -0.32 8.44 16.69; C114 -0.28 9.24 15.39; H115 -0.71 9.04 17.52; H116 -0.96 7.56 16.61; H117 0.67 8.09 16.99; H118 0.06 8.62 14.56; H119 -1.29 9.56 15.11; C121 0.81 12.33 16.76; O127 2.76 10.09 15.77; H128 2.77 9.08 15.62; H129 3.11 10.25 16.65; O130 2.83 7.56 15.38; H131 2.13 7.19 14.83; H132 3.66 7.50 14.87", "the saddle": "O98 1.27 11.47 13.77; Ga112 1.19 11.02 15.56; C113 0.47 8.42 16.99; C114 0.83 8.92 15.59; H115 0.03 9.20 17.60; H116 -0.25 7.59 16.94; H117 1.36 8.05 17.51; H118 1.16 8.09 14.96; H119 -0.07 9.23 15.05; C121 -0.23 11.95 16.54; O127 2.97 11.46 16.07; H128 3.63 9.96 15.98; H129 3.03 12.02 16.84; O130 3.46 8.99 15.79; H131 2.26 9.10 15.57; H132 4.01 8.70 15.03", "the path's end": "O98 1.22 11.43 13.78; Ga112 1.09 11.30 15.56; C113 -0.26 8.41 16.99; C114 0.24 8.76 15.60; H115 -0.39 9.30 17.62; H116 -1.22 7.91 16.94; H117 0.45 7.75 17.49; H118 0.37 7.88 14.98; H119 -0.46 9.41 15.06; C121 -0.40 12.04 16.56; O127 2.85 11.37 16.04; H128 3.51 9.51 16.06; H129 3.02 11.63 16.95; O130 3.42 8.55 16.11; H131 1.27 9.15 15.64; H132 3.98 8.24 15.38"}, "run_times": ["search for the lowest product with the learned potential PET-MAD and D3(BJ), 2 runs (132 to 134 atoms): 373 to 776 s each on 16 vCPUs (AMD EPYC, Intel Xeon).", "first guesses at the step's saddles with the learned potential PET-MAD and D3(BJ), 2 runs (132 to 134 atoms): 618 to 675 s each on 16 vCPUs (AMD EPYC).", "relaxations with a learned potential, and not DFT, 3 runs (121 to 132 atoms): 41 to 73 s each on one shared H100.", "checks of the proposed structures with the learned potential PET-MAD and D3(BJ), 3 runs (132 to 134 atoms): 34 to 453 s each on 8 vCPUs (AMD EPYC, Intel Xeon).", "r²SCAN+rVV10 relaxation in our DFT code, with the learned potential PET-MAD choosing the steps, 16 runs (112 to 132 atoms): 32 to 252 s each on 16 vCPUs (AMD EPYC, Intel Xeon).", "r²SCAN+rVV10 single point in our DFT code, with a search for lower electronic states, 19 runs (112 to 132 atoms): 43 to 240 s each on 16 vCPUs (AMD EPYC, Intel Xeon, Intel Xeon 6975P-C).", "r²SCAN+rVV10 relaxation of a molecule in our DFT code, with the learned potential PET-MAD choosing the steps, 5 runs (3 to 22 atoms): 12 to 38 s each on 8 vCPUs (AMD EPYC, Intel Xeon).", "r²SCAN+rVV10 single point of a molecule in our DFT code, with a search for lower electronic states, 5 runs (3 to 22 atoms): 14 to 35 s each on 8 vCPUs (AMD EPYC, Intel Xeon).", "search for the step's paths with the learned potential PET-MAD and D3(BJ) (132 atoms): 7,024 s on 16 vCPUs (AMD EPYC).", "searches for saddles and their ends with a learned potential, and not DFT, 3 runs (132 atoms): 68 to 521 s each on one shared H100.", "turning groups about their bonds, with no energies: 3 s on 4 vCPUs (AMD EPYC).", "r²SCAN+rVV10 search for saddles and their ends in our DFT code, with the learned potential PET-MAD choosing the steps (132 atoms): 1,431 s on 16 vCPUs (AMD EPYC).", "rev-vdW-DF2 single point in our DFT code, with a search for lower electronic states, 2 runs (121 to 126 atoms): 51 to 67 s each on 16 vCPUs (AMD EPYC).", "RPBE single point in our DFT code, with a search for lower electronic states, 2 runs (121 to 126 atoms): 56 to 65 s each on 16 vCPUs (AMD EPYC).", "HSE06-D3(BJ) single point in our DFT code, with a search for lower electronic states (121 atoms): 17 s on one H100.", "ωB97M-V single point in our DFT code, with a search for lower electronic states (121 atoms): 34 s on one H100.", "rev-vdW-DF2 single point of a molecule in our DFT code, with a search for lower electronic states, 3 runs (3 to 8 atoms): 11 to 46 s each on 8 vCPUs (AMD EPYC, Intel Xeon).", "RPBE single point of a molecule in our DFT code, with a search for lower electronic states, 3 runs (3 to 8 atoms): 6 to 27 s each on 8 vCPUs (AMD EPYC, Intel Xeon).", "HSE06-D3(BJ) single point of a molecule in our DFT code, with a search for lower electronic states, 3 runs (3 to 8 atoms): 12 to 49 s each on 8 vCPUs (AMD EPYC, Intel Xeon).", "ωB97M-V single point of a molecule in our DFT code, with a search for lower electronic states, 3 runs (3 to 8 atoms): 34 to 147 s each on 8 vCPUs (AMD EPYC, Intel Xeon).", "HSE06-D3(BJ) single point in our DFT code, with a search for lower electronic states (126 atoms): 19 s on one H200.", "ωB97M-V single point in our DFT code, with a search for lower electronic states (126 atoms): 29 s on one H200.", "rev-vdW-DF2 single points on 4 structures in our DFT code, with a search for lower electronic states (132 atoms): 427 s on 16 vCPUs (Intel Xeon).", "RPBE single points on 4 structures in our DFT code, with a search for lower electronic states (132 atoms): 85 s on 16 vCPUs (AMD EPYC).", "HSE06-D3(BJ) single points on 4 structures in our DFT code, with a search for lower electronic states (132 atoms): 101 s on one H100.", "ωB97M-V single points on 4 structures in our DFT code, with a search for lower electronic states (132 atoms): 122 s on one H100.", "r²SCAN+rVV10 force constants by finite differences in our DFT code, 5 runs (121 to 132 atoms): 593 to 1,980 s each on 16 vCPUs (AMD EPYC, Intel Xeon, Intel Xeon 6975P-C).", "r²SCAN+rVV10 force constants by finite differences in our DFT code, 3 runs (3 to 8 atoms): 35 to 374 s each on 8 vCPUs (AMD EPYC, Intel Xeon).", "single points of a molecule or a capped cluster in HSE06-D3(BJ), ωB97M-V, r²SCAN+rVV10, in a triple-zeta basis, in our DFT code, 8 runs (3 to 26 atoms): 4 to 65 s each on 8 vCPUs (AMD EPYC, Intel Xeon).", "CCSD(T) of a molecule or a capped cluster in a triple-zeta basis, with MP2 in a quadruple-zeta one, in our DFT code, 2 runs (15 to 20 atoms): 57 to 75 s each on 16 vCPUs (Intel Xeon).", "CCSD(T) of a molecule or a capped cluster in a triple-zeta basis, with MP2 in a quadruple-zeta one, in our DFT code, 3 runs (3 to 8 atoms): 4 to 17 s each on 8 vCPUs (AMD EPYC, Intel Xeon).", "CCSD(T) of a molecule or a capped cluster in a triple-zeta basis, with MP2 in a quadruple-zeta one, in our DFT code, 3 runs (26 atoms): 76 to 121 s each on 32 vCPUs (AMD EPYC, AMD EPYC 9755)."]}